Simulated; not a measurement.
{"film": "amorphous In–Ga oxide (In:Ga = 3:1)", "defect": "an oxygen vacancy", "series": "Oxygen vacancies in amorphous In–Ga oxide (In:Ga = 3:1), from site to site", "method": "Plane-wave PAW DFT in our DFT code, at the one k-point (¼, ¼, ¼) and at the film's own fixed lattice. r²SCAN found the structures, with the middle of a smooth cutoff at 330 eV in the searches and then at 540 eV. HSE06, DD-PBE0 and HISS are single points at those structures, at 510 eV. DD-PBE0 has 1/ε∞ = 0.255 of exact exchange, by the film's calculated ε∞, and HISS is a double range-separated hybrid. An even number of electrons was relaxed without spin, and then tested for a lower magnetic state in r²SCAN, but in the hybrids only at saddles with a narrow gap. \"HSE06, relaxed\" is no single point, but has each structure converged again in HSE06. At each charge DFT relaxed starting structures about the site, and for a full shell that stayed there a learned potential proposed more. The lowest form at the site was taken, which needn't be the lowest in the cell. Where hops were searched, it then settled, step by step, into any lower minimum that it reaches with its electrons kept, either over less than 0.2 eV or, if that minimum is no hop away, by a way no higher than its lowest hop. Values are for the settled form unless they say otherwise. A vacancy lies at that O site of the perfect film which is left over when all O are matched to those by the least movement, so it can move while trapped electrons stay on some of the same metals. An ionised one often settles at another site, and its main level then includes that move. Annealing, which wasn't done, would let an ionised one find lower sites and the glass close up further about it, and so raise its levels. A formation energy has the Fermi level at the conduction edge, counts O from ½O₂ and H from ½H₂ at rest, and has Kumagai and Oba's correction for a charge's images. A level (q/q′) is the Fermi level at which those charges tie. Levels are counted from the same method's conduction edge in the perfect cell, with its atoms at rest, so a negative one is in the gap and a positive one in the band. That edge is at Γ, from a 2×2×2 mesh. Electrons that spread over more than a quarter of the atoms are the band's, and give no value. Atoms' shares and charges, lengths and harmonic wavenumbers are r²SCAN's. A free energy adds the ideal gas and three modes for each atom that comes or goes, and no other change in the film's vibrations or edges. To see whether the glass itself had relaxed, each full shell's form was undone, with any missing O put back in the best of up to 25 holes. A form one hop away wasn't, and may include such a gain. It's the end of one of the lowest few hops, and others may end lower. In, Ga and Zn count as bonded to O within 2.65, 2.35 and 2.5 Å, and to H within 2.45, 2.2 and 2.25. A bond to O is broken or made if it passes that by 0.15 Å on both sides. Coordinates are in Å from the O, the vacant site, the H or the middle of two H.", "film's_making": "The film is modelled by 8 cubic, periodic and stoichiometric cells of 180 atoms, with no surface and no hydrogen of their own. A learned potential cooled each from a melt, at 10 K/ps from 1,900 to 700 K, at no pressure. r²SCAN relaxed the cells to zero pressure, though a cube keeps a shear stress of about 1 GPa, and aged them: it put a vacancy (neutral, and +2) or a proton at each O, or a hydride beside each metal atom, relaxed, undid that and relaxed again, and kept any form that was over 0.04 eV lower with no O–O or metal–metal bond. A wider search can still find lower ones. A sputtered or ALD film isn't made so, and its structure may differ.", "known_errors": "At 34 sites r²SCAN's search was repeated with twice the effort and another seed. Of their 60 forms, 49 kept their energy within 0.05 eV. Seven came out lower, by up to 0.4 eV (about 30% of r²SCAN's gap), and four higher, by up to 0.75. Forms in five compositions were relaxed again in cells eight times as large, in r²SCAN at the lower cutoff and with no new search. Some bare vacancies then gave their electrons to the band, and fell by 0.4 to 1.5 eV (30% of r²SCAN's gap or more), so the small cell can hold forms that a film wouldn't. They were all three neutral ones whose filled level lay within 0.3 eV of the conduction edge, three of 13 from there to 0.7, and seven of nine at +1 within 0.6, but none of 13 deeper forms. With electrons kept at the defect, 39 levels moved by 0.05 eV (root mean square; 4% of that gap), and 81 formation energies by 0.06, but 20 others, in which more than five atoms move over 0.5 Å, by 0.18 (15%). At the same structures, 16 r²SCAN levels differed in VASP by 0.04 eV, and 40 formation energies by 0.07 (root mean squares; 3 and 5% of the gap). From each method's conduction edge, 29 levels lay on average 0.57 eV higher in r²SCAN than in the RPA with G₀W₀'s edge, and 0.40 higher in HSE06 (19 and 14% of G₀W₀'s gap). DD-PBE0's and HISS's differed from the RPA's by 2 and 5% of it (root mean squares), though their gaps are 17% wider. Where the ionised vacancy barely stays at its site, how far it settles depends on the search. ", "lab_check": "We found no measured thermodynamic level or formation energy of this defect in an amorphous film, so those and their trends with composition are unchecked. In crystalline ZnO, each method makes the vacancy deep, with no stable +1 charge, as is observed. Its filled level's depth there was 32% (1.0 eV) less than its absorption peak's energy in HSE06, which misses our bar of 0.8 eV, and 9 to 11% less in DD-PBE0 and HISS. With no bar set, 53 neutral vacancies' filled levels in amorphous InGaZnO₄ were compared with the mean optical depths of states in two sorts of transistor, which were put down to vacancies only by comparison with DFT. On average HSE06's were 17 and 31% too shallow, DD-PBE0's 36 and 13% too deep, and HISS's within 15%. HSE06's gap of amorphous InGaZnO₄ is 21% under measured ones, and DD-PBE0's and HISS's are 8 to 9% over.", "cell": {"atoms": "In54 Ga18 O108", "side_Å": 13.35, "film's_density_g/cm³": 6.51}, "site": "cell 3, site 103 (In4), an O that was chosen at random, apart from its cell's others", "that_O_in_the_perfect_film": {"its_metals_(and_how_many_O_each_has)": "In at 2.03 Å (6 O), In at 2.07 Å (5 O), In at 2.16 Å (6 O), In at 2.50 Å (6 O)", "Bader_charge_e": -1.27, "electron's_potential_energy_over_the_mean_at_O_eV": 0.08, "atoms_within_3.5_Å_xyz": "O 0.00 0.00 0.00; In 2.00 0.10 -0.35; In -0.78 0.82 -1.73; In -1.25 0.75 1.60; In -0.04 -2.11 1.35; O -2.55 0.86 -0.30; O 0.27 -0.32 2.69; O 1.67 -2.22 -0.01; O 1.40 0.39 -2.47; O -2.12 -1.22 1.53; O -0.23 2.50 1.86; O -0.22 -1.86 -2.60; O -0.29 2.86 -1.47; O 2.74 1.28 1.48; Ga -3.32 -0.95 0.15"}, "cell's_gap_eV": {"r²SCAN": 1.28, "HSE06": 2.26, "DD-PBE0": 3.0, "HISS": 3.2, "HSE06, relaxed": 2.31}, "calculated_static_permittivity_in_the_correction": 15.0, "charges": [{"charge": "+2", "starting_structures": "25, of which 6 went to another place or bonding", "has_settled_at_another_O_site": {"its_metals_(and_how_many_O_each_has)": "Ga at 1.82 Å (4 O), In at 2.08 Å (5 O), In at 2.13 Å (5 O)", "Bader_charge_e": -1.27, "electron's_potential_energy_over_the_mean_at_O_eV": -0.14}, "from_the_chosen_site_Å": 6.25, "film's_change": {"furthest_move": "O by 2.36 Å", "move_over_0.5_Å": "8 O, 1 Ga and 3 In", "bonds_broken": "6 In–O and 2 Ga–O", "bonds_made": "9 In–O and 2 Ga–O"}, "atoms_within_3.5_Å_xyz": "O 1.40 -0.46 1.23; In 0.54 -2.11 0.27; O -0.10 -1.53 -1.68; In -0.49 0.46 -2.20; O -0.09 2.31 -1.24; O -2.40 0.16 -1.42; Ga 1.48 2.48 -0.27; O 0.77 2.46 1.38; In -1.22 2.78 1.24; O 2.91 1.48 -0.72; O -2.38 -2.52 0.22", "formation_energy_eV": {"r²SCAN": 1.62, "HSE06": 1.67, "DD-PBE0": 2.33, "HISS": 2.63}, "of_which_the_images'_correction_in_r²SCAN_eV": 0.24, "formation_energy_at_the_chosen_site,_before_it_settles_eV": {"r²SCAN": 2.42, "HSE06": 2.56, "DD-PBE0": 3.23, "HISS": 3.68, "HSE06, relaxed": 2.6}}, {"charge": "+1", "starting_structures": "6, of which 3 gave electrons to the conduction band", "trapped_electrons": {"of_the_highest_filled_level": "In with 5 O has 27% (and gains 0.41 e), In with 5 O has 5% (and gains 0.06 e)", "closest_of_those_metals": "In–In at 3.09 Å, against 3.18 in the perfect film"}, "film's_change": {"furthest_move": "O by 1.11 Å", "move_over_0.5_Å": "5 O and 4 In", "bonds_broken": "5 In–O and 1 Ga–O", "bonds_made": "5 In–O and 1 Ga–O"}, "trapped_electrons'_Kohn–Sham_level_eV": {"r²SCAN": -0.26, "HSE06": -0.66, "DD-PBE0": -1.32, "HISS": -1.13, "HSE06, relaxed": -0.87}, "formation_energy_eV": {"r²SCAN": 2.67, "HSE06": 2.64, "DD-PBE0": 3.0, "HISS": 3.41, "HSE06, relaxed": 2.68}, "of_which_the_images'_correction_in_r²SCAN_eV": 0.13}, {"charge": "0", "starting_structures": "35, of which 6 gave electrons to the conduction band", "trapped_electrons": {"of_the_highest_filled_level": "In with 3 O has 30% (and gains 0.84 e), In with 5 O has 7% (and gains 0.14 e)", "closest_of_those_metals": "In–In at 2.89 Å, against 3.18 in the perfect film"}, "film's_change": {"furthest_move": "O by 1.12 Å", "move_over_0.5_Å": "5 O and 4 In", "bonds_broken": "7 In–O and 1 Ga–O", "bonds_made": "5 In–O and 1 Ga–O"}, "atoms_within_3.5_Å_xyz": "In 1.84 0.31 -0.12; O -1.93 0.56 -0.40; In -0.40 0.54 -1.94; In -1.42 0.58 1.69; O 0.02 -0.73 2.28; O -0.09 2.15 1.66; O -0.40 -1.64 -2.43; In 0.52 -2.60 1.46; O 1.79 -2.49 -0.16; O -0.16 2.74 -1.66; Ga -3.12 -0.82 -0.12; O 1.47 0.44 -3.03; O -2.88 -1.05 1.66", "trapped_electrons'_Kohn–Sham_level_eV": {"r²SCAN": -0.27, "HSE06": -0.72, "DD-PBE0": -1.39, "HISS": -1.15, "HSE06, relaxed": -0.9}, "formation_energy_eV": {"r²SCAN": 2.72, "HSE06": 2.39, "DD-PBE0": 2.42, "HISS": 2.72, "HSE06, relaxed": 2.38}}], "level_(+2/0)_from_the_conduction_edge_eV": {"r²SCAN": 0.55, "HSE06": 0.36, "DD-PBE0": 0.05, "HISS": 0.05}, "stable_charge_at_the_conduction_edge,_before_any_hop": {"r²SCAN": "+2", "HSE06": "+2", "DD-PBE0": "+2", "HISS": "+2"}, "those_methods_agree_on_it": true, "levels_with_every_charge_at_the_chosen_site_eV": {"(+2/0)": {"r²SCAN": 0.15, "HSE06": -0.08, "DD-PBE0": -0.4, "HISS": -0.48, "HSE06, relaxed": -0.11}, "(+2/+1)": {"r²SCAN": 0.25, "HSE06": 0.08, "DD-PBE0": -0.23, "HISS": -0.26, "HSE06, relaxed": 0.07}, "(+1/0)": {"r²SCAN": 0.05, "HSE06": -0.25, "DD-PBE0": -0.58, "HISS": -0.69, "HSE06, relaxed": -0.3}}, "correlation_energy_U_there,_the_second_electron's_level_less_the_first's_eV": {"r²SCAN": -0.2, "HSE06": -0.33, "DD-PBE0": -0.35, "HISS": -0.43, "HSE06, relaxed": -0.37}, "notes": ["At charge +2, relaxing in HSE06 led to another structure, with a move of 1.1 Å, so that has no value.", "At charge +2, it settled further once its search was pooled with another in this cell.", "At charge +1, in r²SCAN, the highest filled level lies over the conduction edge or within 0.6 eV of it, so in a larger cell the band may take its electrons.", "At charge 0, in r²SCAN, the highest filled level lies over the conduction edge or within 0.3 eV of it, so in a larger cell the band may take its electrons."], "note_on_the_runs": "A run of rough relaxations has up to four, with the time of all and the steps of the longest.", "run_times": ["rough r²SCAN relaxations of a search, in our DFT code, 31 runs (179 to 180 atoms): 38 to 660 s each on 8 vCPUs (AMD EPYC, Intel Xeon).", "relaxations with a learned potential, and not DFT, 2 runs (179 atoms): 5 to 8 s each on one shared H100.", "rough r²SCAN relaxations of a search, in our DFT code, 13 runs (179 to 180 atoms): 156 to 1,088 s each on 4 vCPUs (AMD EPYC, AMD EPYC 9755, Intel Xeon).", "r²SCAN relaxation and single point, in our DFT code, 6 runs (179 to 180 atoms): 183 to 514 s each on 8 vCPUs (AMD EPYC, AMD EPYC 9755).", "single points in HSE06, DD-PBE0, HISS, with the search for lower states, in our DFT code (179 atoms): 77 s on one H100.", "HSE06 relaxation and single point, in our DFT code (179 atoms): 32 s on one H100.", "single points in HSE06, DD-PBE0, HISS, with the search for lower states, in our DFT code, 4 runs (179 to 180 atoms): 824 to 5,315 s each on 16 vCPUs (AMD EPYC, Intel Xeon).", "HSE06 relaxation and single point, in our DFT code, 4 runs (179 to 180 atoms): 433 to 2,235 s each on 16 vCPUs (AMD EPYC).", "the molecule O₂ in each method, in our DFT code (2 atoms): 43 s on one H200.", "r²SCAN force constants by finite differences, in our DFT code (180 atoms): 1,006 s on 8 vCPUs (Intel Xeon).", "single points in r²SCAN, HSE06, DD-PBE0, HISS, with the search for lower states, in our DFT code (180 atoms): 4,662 s on 32 vCPUs (Intel Xeon).", "single points in HSE06, with the search for lower states, in our DFT code (180 atoms): 46 s on one H100."]}